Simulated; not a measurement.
{"property": "XPS core-level shifts at a defect", "host": "wurtzite GaN", "formula": "GaN", "space_group": "P6_3mc", "defect": "Sn on a site of Ga next to an interstitial N", "symbol": "Sn_Ga–N_i(0)", "charge": 0, "series": ["Core-level shifts of Sn in wurtzite GaN", "Core-level shifts of the host's atoms around a guest on a site of Ga next to an interstitial N in wurtzite GaN"], "method": "Every value is calculated by DFT, and not measured, in the plane-wave PAW program VASP 6.6.1. The cell has 156 sites, on a lattice from r²SCAN in our DFT code, with one mean-value k-point, a cutoff of 410 eV, a finer grid for the density than usual and the PAW files Ga_d_GW, N and Sn_d. The start is the lowest state of this charge in an earlier search of many sites, shapes and spins, in r²SCAN and HSE06, and in further HSE06 relaxations that bettered it. Its relaxation is in the meta-GGA r²SCAN, as a closed shell. That state's bonds, charges and core levels are used to choose at most three atoms, within 5.5 Å of the defect. On that structure, r²SCAN, the screened hybrid HSE06 and the GGA PBEsol give each one's binding energy as the difference of two total energies (ΔSCF), without and with a whole core hole. Its electron leaves the cell, the valence electrons relax, and the atoms and the other core electrons are held. The hole has no spin, and there is no spin–orbit coupling. Such an energy holds a constant of the PAW file, so only its shift is given, from a reference in the same supercell. Our own code aligns each cell with the perfect one by its far atoms' core levels, and takes out the potential of a charged defect's images, as Kumagai and Oba's point charges (Phys. Rev. B 89, 195205) in the crystal's calculated static permittivity. Bader charges are from critic2, with the smooth valence density summed in the whole density's basins, so they can differ from all-electron ones. The warm-ups start from neutral atoms' density, which in a charged cell draws a harmless warning from VASP's mixer (BRMIX).", "definitions": "A positive shift is to a higher binding energy. It's that between two peaks of one sample, with one Fermi level, in the limit of few defects. A defect that moves the Fermi level also moves all the peaks together, which isn't counted. A charged defect's own potential is counted, with no screening by free carriers or by a nearby defect of the other sign. The initial-state part is from the Kohn–Sham core level in the ground state, and the screening part is the rest, which is negative where the electrons screen the hole better than at the reference. The final state is the one that an SCF with a closed shell reached, and there are no satellites, widths or intensities. Few atoms lie beside a dilute defect, so a shift doesn't show that its peak could be seen. A small v is a vacancy.", "lab_check": "This method missed its lab check, whose mark was a mean miss of 25%. On 36 shifts of a host's atom with one or two known bonds changed, r²SCAN's mean miss was 0.63 eV, or 56% of the measured shifts' mean size (59% in HSE06 and 52% in PBEsol). Of the 34 that were measured at 0.3 eV or more, it gave 33 the right sign and 1 almost no shift, but it gave the smaller shift of Si–H in silicon the wrong sign. All are lines of O, C, Si, Ge or As, so no metal's line was checked, and none was measured at a lone defect in a bulk crystal. They are of the same bond at a surface, at an interface or in a film, where its strain, screening and charge differ. Our shift was too large in 13 of the 14 where our defect was charged (mostly O–H), and too small in 15 of the 22 where it was neutral. On 6 shifts between two forms of a guest, mostly in heavily doped or implanted samples, r²SCAN's mean miss was 2.55 eV (89%), with every sign right. Most of that miss is from two shifts in SiO₂ between forms of opposite charge, which it made about 2.5 times too large.", "known_error": "In our tests in r²SCAN, a cell about twice as large moved 35 shifts at 16 charged defects by a mean 0.02 eV (1.5% of their mean size) and at most 0.08, and 12 shifts at 6 neutral ones by a mean 0.04 eV (6%) and at most 0.15, at a deep defect in silicon. A cutoff of 600 eV with harder PAW files for the light elements moved 20 shifts by a mean 0.01 eV (0.7%). Like atoms' core levels in the perfect cells differ by up to 0.04 eV, and mostly by under 0.01, so a shift of under 0.1 eV means little. Searching 61 defects again, with three times the random moves, found a lower state at 7 of their 183 stable charges (4%).", "lines": [{"line": "Sn 3d", "atom": "Sn1", "which": "the defect's own Sn", "neighbours_in_r²SCAN": "5 N at 2.08 to 2.25 Å", "Bader_charge_in_r²SCAN_e": 2.06, "against": "the line of Sn_Ga(+1) in the same crystal", "shift_eV": {"r²SCAN": -0.85, "HSE06": -0.83, "PBEsol": -0.84}, "agreement_between_methods": "The three methods agree on the sign. They span 0.02 eV, or 2% of their mean size.", "parts_in_r²SCAN_eV": {"initial_state": -0.8, "screening": -0.05}, "alignment_and_images_included_in_r²SCAN_eV": -0.29, "reference_sites_in_r²SCAN": [{"neighbours": "4 N at 2.04 to 2.05 Å", "Bader_charge_e": 2.0}]}, {"line": "N 1s", "atom": "N2", "which": "part of the defect itself, on no site of N's own or sharing one", "neighbours_in_r²SCAN": "1 N at 1.45 Å, 2 Ga at 1.87 Å and 1 Sn at 2.25 Å", "Bader_charge_in_r²SCAN_e": -1.14, "against": "the line of N in the perfect crystal", "shift_eV": {"r²SCAN": -0.05, "HSE06": -0.1, "PBEsol": 0.0}, "agreement_between_methods": "The three methods agree that it's within 0.1 eV of zero. They span 0.10 eV.", "parts_in_r²SCAN_eV": {"initial_state": -0.24, "screening": 0.19}, "alignment_and_images_included_in_r²SCAN_eV": 0.13, "reference_sites_in_r²SCAN": [{"neighbours": "4 Ga at 1.95 Å", "Bader_charge_e": -1.61}]}, {"line": "N 1s", "atom": "N3", "which": "of the N at and around the defect, the one with the largest initial-state shift, which is bonded to the defect's own N", "neighbours_in_r²SCAN": "1 N at 1.45 Å and 2 Ga at 1.83 Å", "Bader_charge_in_r²SCAN_e": -1.11, "against": "the line of N in the perfect crystal", "shift_eV": {"r²SCAN": -0.57, "HSE06": -0.64, "PBEsol": -0.53}, "agreement_between_methods": "The three methods agree on the sign. They span 0.11 eV, or 19% of their mean size.", "parts_in_r²SCAN_eV": {"initial_state": -0.86, "screening": 0.29}, "alignment_and_images_included_in_r²SCAN_eV": 0.13, "reference_sites_in_r²SCAN": [{"neighbours": "4 Ga at 1.95 Å", "Bader_charge_e": -1.61}]}], "structure_in_r²SCAN": {"shape": "One Sn lies on a 4-fold site of Ga, with 5 N at 2.08 to 2.25 Å. One N lies 0.88 Å from a 4-fold site of N, with 1 N at 1.45 Å, 2 Ga at 1.87 Å and 1 Sn at 2.25 Å. Those two atoms are 2.25 Å apart. Of the host's other atoms, these have drawn apart: Ga–N from 1.95 to 2.64 Å and N–Ga from 1.95 to 2.60 Å.", "largest_force_eV_per_Å": 0.03, "triplet_above_the_closed_shell_at_this_structure_and_k_point_eV": 1.88, "nearest_and_most_shifted_atoms": {"columns": "atom, x, y and z (Å from the defect's middle), Bader charge (e), and initial-state shift (eV; Ga 2p, N 1s and Sn 3d) from its own site in the perfect crystal, or for one of the defect's own atoms from its reference", "rows": ["Sn1 -0.191 -0.108 1.101 +2.06 -0.80", "N2 0.191 0.108 -1.101 -1.14 -0.24", "N3 -0.698 -0.369 -2.143 -1.11 -0.86", "Ga4 1.626 -1.088 -1.119 +1.63 -0.13", "Ga5 -0.132 1.952 -1.120 +1.63 -0.12", "N6 -1.955 -1.120 0.681 -1.60 +0.28", "N7 -0.216 1.957 0.848 -1.62 -0.14", "N8 1.593 -1.154 0.850 -1.61 -0.13", "N9 -0.222 -0.127 3.277 -1.60 +0.24", "Ga10 -2.082 -1.193 -1.279 +1.62 -0.35", "Ga11 -0.281 -0.156 -3.916 +1.62 -0.48", "N12 3.094 -0.103 -1.855 -1.61 -0.07", "N13 1.454 2.732 -1.858 -1.61 -0.07", "Ga14 2.985 1.726 -1.198 +1.63 +0.04", "Ga15 1.436 2.712 1.446 +1.62 +0.02", "Ga16 -1.847 -2.929 1.390 +1.62 +0.11", "N17 -3.573 -0.130 -1.863 -1.61 -0.20", "N18 -1.881 -1.080 -4.520 -1.61 -0.25"]}, "references": {"Sn_Ga(+1)": "One Sn lies on a 4-fold site of Ga, with 4 N at 2.04 to 2.05 Å."}, "primitive_cell_Å": ["3.1839 0.0000 0.0000", "-1.5920 2.7574 0.0000", "0.0000 0.0000 5.1846"], "supercell_matrix": [[3, -1, 1], [-2, -3, 2], [1, -2, -2]], "nearest_image_Å": 12.6}, "run_times": ["r²SCAN relaxation in VASP, with core levels and a triplet's single point, 2 runs (156 to 157 atoms): 864 to 884 s each on 16 vCPUs (AMD EPYC, Intel Xeon).", "r²SCAN relaxation of the perfect cell in VASP, with core levels (156 atoms): 701 s on 16 vCPUs (AMD EPYC).", "r²SCAN single point in VASP, and its Bader charges in critic2, 3 runs (156 to 157 atoms): 425 to 690 s each on 16 vCPUs (AMD EPYC, Intel Xeon).", "r²SCAN single points without a core hole and with each, in VASP, from a semilocal warm-up, 3 runs (156 to 157 atoms): 970 to 2,392 s each on 16 vCPUs (AMD EPYC, Intel Xeon).", "HSE06 single point without a core hole, in VASP, from a semilocal warm-up, 3 runs (156 to 157 atoms): 2,713 to 3,306 s each on 16 vCPUs (AMD EPYC).", "HSE06 single point with a core hole, in VASP, from a semilocal warm-up, 5 runs (156 to 157 atoms): 1,786 to 3,876 s each on 16 vCPUs (AMD EPYC, Intel Xeon).", "PBEsol single points without a core hole and with each, in VASP, from a semilocal warm-up, 3 runs (156 to 157 atoms): 486 to 1,570 s each on 16 vCPUs (AMD EPYC).", "PBEsol single point without a core hole, in VASP, from a semilocal warm-up (156 atoms): 181 s on 16 vCPUs (Intel Xeon)."]}